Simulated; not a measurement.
{"series": "Ga in conducting carbides, on a metal's site", "what_changes": "the host", "about": "These values are gathered from the members' own records, and the series may have further members that aren't given here. A pair of members is compared in the methods that have both. The methods disagree on it if two put it in opposite orders, each by more than any stated margin, and it's otherwise too close to tell if one is within that margin. Signs are counted likewise. A percentage is null where the mean size is within the margin. Agreement between methods doesn't show that they're right.", "quantities": [{"quantity": "the solution energy from the guest's element, with the replaced atom going to its own pure element, in eV", "methods_and_checks": [{"for": ["TiC (Ti site)", "Ti₂AlC (Al site)", "Ti₂AlC (Ti site)", "Ti₃SiC₂ (Ti site)", "V₂AlC (Al site)", "V₂AlC (V site)", "NbC (Nb site)", "Mo₂C (Mo site)", "hexagonal MoC (Mo site)", "HfC (Hf site)", "TaC (Ta site)", "Ta₂C (Ta site)", "WC (W site)", "W₂C (W site)"], "about": "Calculated in the DFT code at 0 K, at r²SCAN's structures, which began from a learned potential's search. The other methods are single points. These solution energies haven't been checked against measurements."}, {"for": ["VC (V site)"], "about": "The other methods are single points. These solution energies haven't been checked against measurements."}], "members": [{"member": "TiC (Ti site)", "r²SCAN": 5.67, "PBEsol": 5.64, "RPBE": 5.44, "optB86b-vdW": 5.65}, {"member": "Ti₂AlC (Al site)", "r²SCAN": -0.19, "PBEsol": -0.25, "RPBE": -0.17, "optB86b-vdW": -0.21}, {"member": "Ti₂AlC (Ti site)", "r²SCAN": 3.05, "PBEsol": 2.93, "RPBE": 2.93, "optB86b-vdW": 2.95}, {"member": "Ti₃SiC₂ (Ti site)", "r²SCAN": 3.87, "PBEsol": 3.77, "RPBE": 3.7, "optB86b-vdW": 3.8}, {"member": "VC (V site)"}, {"member": "V₂AlC (Al site)", "r²SCAN": 0.04, "PBEsol": -0.07, "RPBE": 0.05, "optB86b-vdW": 0.0}, {"member": "V₂AlC (V site)", "r²SCAN": 2.91, "PBEsol": 2.88, "RPBE": 2.87, "optB86b-vdW": 2.89}, {"member": "NbC (Nb site)", "note": "Its own record lists a doubt.", "r²SCAN": 3.99, "PBEsol": 4.06, "RPBE": 3.95, "optB86b-vdW": 4.04}, {"member": "Mo₂C (Mo site)", "r²SCAN": 1.74, "PBEsol": 1.8, "RPBE": 1.8, "optB86b-vdW": 1.82}, {"member": "hexagonal MoC (Mo site)", "r²SCAN": 4.26, "PBEsol": 4.21, "RPBE": 4.11, "optB86b-vdW": 4.22}, {"member": "HfC (Hf site)", "r²SCAN": 6.04, "PBEsol": 5.94, "RPBE": 5.71, "optB86b-vdW": 5.93}, {"member": "TaC (Ta site)", "r²SCAN": 3.79, "PBEsol": 3.91, "RPBE": 3.77, "optB86b-vdW": 3.88}, {"member": "Ta₂C (Ta site)", "r²SCAN": 2.73, "PBEsol": 2.72, "RPBE": 2.69, "optB86b-vdW": 2.7}, {"member": "WC (W site)", "r²SCAN": 4.83, "PBEsol": 4.79, "RPBE": 4.66, "optB86b-vdW": 4.79}, {"member": "W₂C (W site)", "r²SCAN": 1.62, "PBEsol": 1.69, "RPBE": 1.69, "optB86b-vdW": 1.71}]}, {"quantity": "the migration barrier of the guest and a vacancy as a pair, along the easiest direction, in eV"}, {"quantity": "the activation energy at a fixed concentration of vacancies, in eV", "methods_and_checks": [{"for": ["Ti₂AlC (Al site)", "V₂AlC (Al site)", "NbC (Nb site)", "Mo₂C (Mo site)", "hexagonal MoC (Mo site)", "HfC (Hf site)", "Ta₂C (Ta site)", "WC (W site)", "W₂C (W site)"], "about": "Calculated in the DFT code at 0 K, at r²SCAN's structures, which began from a learned potential's search. The other methods are single points. In compounds, activation energies were on average 51% off the measured ones, and 9 of 10 were too high. That misses our mark for the values."}, {"for": ["VC (V site)"], "about": "The other methods are single points. In compounds, activation energies were on average 51% off the measured ones, and 9 of 10 were too high. That misses our mark for the values."}], "members": [{"member": "Ti₂AlC (Al site)", "r²SCAN": 0.8, "PBEsol": 0.81, "RPBE": 0.75, "optB86b-vdW": 0.75}, {"member": "VC (V site)"}, {"member": "V₂AlC (Al site)", "r²SCAN": 0.76, "PBEsol": 0.73, "RPBE": 0.67, "optB86b-vdW": 0.68}, {"member": "NbC (Nb site)", "note": "Its own record lists a doubt.", "r²SCAN": 4.19, "PBEsol": 4.56, "RPBE": 4.13, "optB86b-vdW": 4.4}, {"member": "Mo₂C (Mo site)", "r²SCAN": 2.43, "PBEsol": 2.55, "RPBE": 2.45, "optB86b-vdW": 2.47}, {"member": "hexagonal MoC (Mo site)", "note": "Its own record lists a doubt.", "r²SCAN": 2.1, "PBEsol": 2.42, "RPBE": 2.15, "optB86b-vdW": 2.32}, {"member": "HfC (Hf site)", "note": "Its own record lists a doubt.", "r²SCAN": 2.98, "RPBE": 2.71, "optB86b-vdW": 2.84}, {"member": "Ta₂C (Ta site)", "r²SCAN": 2.9, "PBEsol": 2.85, "RPBE": 2.77, "optB86b-vdW": 2.72}, {"member": "WC (W site)", "r²SCAN": 2.52, "PBEsol": 2.74, "RPBE": 2.53, "optB86b-vdW": 2.65}, {"member": "W₂C (W site)", "r²SCAN": 2.44, "PBEsol": 2.45, "RPBE": 2.41, "optB86b-vdW": 2.37}]}, {"quantity": "the binding energy of the lowest pair of the guest and a vacancy, positive where they attract, in eV"}]}